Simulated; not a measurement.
{"formula": "K7NbAs4", "space_group": "Pmn2_1", "property": "relaxed structure and formation energy", "method": {"name": "r²SCAN+rVV10", "program": "dft", "known_error": "On compounds with a large volume per atom in our tests, it missed measured formation enthalpies by 0.06 eV per atom and volumes by 1.7% on average. Its competing phases and elements may have used one too. Put on one zero, their energies agreed within 0.13 meV per atom in nine of ten, but about one magnetic run in fifty ended in another state."}, "notes": ["A learned potential took the relaxation's first steps, and DFT finished it. No distortion of lower symmetry was looked for, except any that an order of spins or orbitals brings, so the crystal may be unstable against one.", "The hull is built from a list of measured and predicted phases of these elements, in the same method. Most of those were relaxed by a learned potential and then loosely by DFT, which in a few left the potential's cell as it was.", "In our tests the cohesive energies of 22 transition metals missed by 0.4 eV per atom on average, and a compound carries its elements' errors in proportion.", "A label such as K1 counts that element's sites, in the structure's order.", "The formation energy is relative to bcc K, bcc Nb and grey As.", "Our list of phases has no other structure of this formula, so none was compared.", "The gap in r²SCAN+rVV10 is typically 20 to 30% too narrow, by our tests."], "structure": {"cell": {"a": 10.135, "b": 9.12, "c": 8.222}, "sites": [["K", "2a", 0, 0.0404, 0], ["K", "2a", 0, 0.3418, 0.2053], ["K", "2a", 0, 0.9109, 0.4727], ["K", "4b", 0.2093, 0.5348, 0.4921], ["K", "4b", 0.2149, 0.1667, 0.6628], ["Nb", "2a", 0, 0.6779, 0.8679], ["As", "2a", 0, 0.4127, 0.7889], ["As", "2a", 0, 0.685, 0.1696], ["As", "4b", 0.2057, 0.811, 0.772]], "relaxed_in": "r²SCAN+rVV10", "before_relaxation": {"source": "a measured one from the Crystallography Open Database", "space_group": "Pmn2_1", "cell": {"a": 10.192, "b": 9.162, "c": 8.306}, "sites": [["K", "2a", 0, 0.0408, 0], ["K", "2a", 0, 0.3417, 0.2092], ["K", "2a", 0, 0.9037, 0.4739], ["K", "4b", 0.2112, 0.5353, 0.495], ["K", "4b", 0.2152, 0.1668, 0.6618], ["Nb", "2a", 0, 0.6778, 0.8687], ["As", "2a", 0, 0.4138, 0.7895], ["As", "2a", 0, 0.6843, 0.1685], ["As", "4b", 0.2053, 0.8107, 0.7742]]}}, "values": {"formation_energy_eV_per_atom": -0.634, "energy_above_hull_meV_per_atom": 0, "cohesive_energy_eV_per_atom": 2.76, "band_gap_eV": 1.58, "gap_is_direct": false, "least_direct_gap_eV": 1.59, "density_g_per_cm3": 2.91, "volume_Å3_per_atom": 31.66, "magnetic_order": "none", "dimensions_of_bonding": 3, "is_polar": true, "nearest_neighbours_Å": {"Nb–As": 2.48, "K–As": 3.14, "K–K": 3.23}, "neighbours": {"K1": "6 K (1 at 3.23 and 5 at 3.70 to 4.06 Å), 1 Nb at 3.48 Å and 6 As at 3.50 to 3.97 Å", "K2": "4 As (1 at 3.14, 2 at 3.34 and 1 at 3.48 Å) and 1 K at 3.23 Å [KAs₄, with angles of 74, 104, 116 and 127°]", "K3": "3 As (1 at 3.23 and 2 at 3.35 Å), 7 K at 3.55 to 4.06 Å and 1 Nb at 3.88 Å", "K4": "6 As at 3.41 to 3.85 Å, 3 K (1 at 3.61, 1 at 3.63 and 1 at 3.64 Å) and 1 Nb at 3.67 Å", "K5": "4 As at 3.19 to 3.37 Å and 4 K at 3.55 to 3.71 Å", "Nb": "4 As (1 at 2.48, 1 at 2.50 and 2 at 2.54 Å) and 1 K at 3.48 Å [NbAs₄ tetrahedron]", "As1 and As3": "1 Nb at 2.50 to 2.54 Å and 8 K at 3.29 to 3.97 Å", "As2": "1 Nb at 2.48 Å and 9 K at 3.14 to 3.85 Å"}, "lowest_mixture_of_other_formulas": [{"formula": "K9Nb2As6", "space_group": "Pc", "share_of_atoms": 0.708, "formation_energy_eV_per_atom": -0.651, "structure_is_from": "the Materials Project"}, {"formula": "K3As", "space_group": "P6_3/mmc", "share_of_atoms": 0.238, "formation_energy_eV_per_atom": -0.468, "structure_is_from": "the Materials Project"}, {"formula": "K5As4", "space_group": "C2/m", "share_of_atoms": 0.054, "formation_energy_eV_per_atom": -0.586, "structure_is_from": "the Materials Project"}], "energy_above_that_mixture_meV_per_atom": -29}, "measured": ["Measured at an unlisted temperature: a = 10.192 Å, b = 9.162 Å and c = 8.306 Å (Nuss et al., Zeitschrift für anorganische und allgemeine Chemie 622, 1854, 1996; COD 1536156). The relaxed volume is 2.0% smaller. In the measured cell, the relaxed fractional coordinates put every atom within 0.07 Å of its measured place.", "Measured: band gap 1.8 eV.", "Measured: volume 32.32 Å³/atom (diffraction)."], "notes_on_the_results": {"notes": ["The relaxed crystal is itself among the listed phases, one from the Materials Project, and the Materials Project or the COD lists a sample in its space group.", "No moments survive from a start with parallel spins.", "The band gap is indirect, from the zone-boundary point k = (0, 0.5, 0) to the zone-boundary point k = (0.5, 0.5, 0.5). The least direct gap lies at a point near k = (0, 0.5, 0.33). Here k is in the reciprocal axes of the conventional cell."]}, "run_times": {"relaxation_and_ground_state": ["r²SCAN+rVV10 single point, 2 runs (24 atoms): 25 s (54 k-points) and 44 s (3×3×3 k-mesh, spin-polarised) on 16 vCPUs.", "r²SCAN+rVV10 relaxation (24 atoms, 3×3×3 k-mesh, 5 steps): 27 s on 16 vCPUs (AMD EPYC).", "r²SCAN+rVV10 single point with band energies, 3 runs (24 atoms, 3×3×3 k-mesh): from 18 s (bands at 10 k-points) to 41 s (bands at 29 k-points) on 16 vCPUs (AMD EPYC), summing to 92 s.", "Together these used 50 vCPU-minutes."]}}